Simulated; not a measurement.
{"formula": "Bi2HfF11", "space_group": "Ibam", "property": "optical response and colour of a metal", "method": {"name": "r²SCAN", "program": "dft", "known_error": "In our tests on 21 metals, its reflectance near 633 nm missed the measured one by 4 percentage points in the median, but by 19 to 28 in copper, TiN and AuAl₂, and in an earlier test by 38 in VN."}, "notes": ["The spectrum is that of independent particles, without local fields or spin–orbit coupling. The free electrons' damping isn't calculated, but taken as 0.1 eV. The transitions between bands are smeared by 0.1 eV, and their lifetimes, which would smooth peaks and dips, are left out.", "A reflectance is a flat surface's at normal incidence, and the colour is that of its mirror reflection in daylight. They and ε are means over polarisations. The film is free-standing and has that mean ε, and the sunlight is AM1.5G. The sphere is far smaller than the wavelength, and a value for a range is a mean over photon energy. The dip is the lowest clear local minimum from 390 to 750 nm, and its place is only rough.", "The lowest plasmon is taken as the first energy at which ε₁ rises through zero with an ε₂ under 2, or under 5 if that zero is sharp. The strongest peak of energy loss can lie far higher."], "caution": "The crystal's structure or ground state is in some doubt; see the notes after the results.", "structure": {"cell": {"a": 8.157, "b": 10.21, "c": 10.478}, "sites": [["Bi", "8j", 0.1453, 0.3161, 0], ["Hf", "4a", 0, 0, 0.25], ["F", "4d", 0.5, 0, 0], ["F", "8j", 0.1297, 0.7149, 0], ["F", "16k", 0.0938, 0.1682, 0.1507], ["F", "16k", 0.1943, 0.0644, 0.3625]], "relaxed_in": "r²SCAN", "starting_structure": "a calculated one from the Alexandria database"}, "values": {"unscreened_plasma_energy_of_free_electrons_eV": 1.52, "least_unscreened_plasma_energy_over_polarisations_eV": 0.3, "polarisation_of_plasmon_and_onset": "along a", "lowest_plasmon_eV": 1.8, "interband_onset_eV": null, "width_of_clear_window_above_plasmon_eV": 1.93, "reflectance_percent": {"450 nm": 4, "550 nm": 3, "633 nm": 5, "650 nm": 7}, "permittivity_at_633_nm": {"ε1": 1.6, "ε2": 0.72}, "dip_in_reflectance": {"wavelength_nm": 550, "reflectance_percent": 3}, "interband_ε2": {"0.5 eV": 1.8, "0.75 eV": 3.3, "1 eV": 4.3, "1.25 eV": 2.1, "1.5 eV": 0.47, "2 eV": 0.66, "3 eV": 0.31, "5 eV": 1.0}, "colour_CIELAB": {"L*": 22, "a*": 9, "b*": -5, "C*": 10}, "sunlight_absorbed_by_an_opaque_piece_percent": 81, "daylight_through_a_10_nm_film_percent": 95, "width_of_hyperbolic_range_eV": 0.55, "absorption_of_a_small_sphere_in_water_um2_per_um3": {"400 to 700 nm": 3.9, "700 to 1350 nm": 15}, "mean_interband_ε2_from_800_to_2500_nm": 2.6}, "ground_state": {"method": "r²SCAN", "program": "dft", "energy_above_hull_meV_per_atom": 85, "magnetic_order": "none"}, "notes_on_the_results": {"notes": ["The free electrons' plasma energy is 1.52 eV (1.9 along a, 1.7 along b and 0.3 along c). The plasmon is given for light polarised along a, where the crystal conducts best. With the transitions between bands, the lowest plasmon lies at 1.80 eV, where that polarisation's ε₁ rises through zero and ε₂, with the free electrons' part, is 0.36. By axis, the lowest plasmons are: 1.80 eV along a, 0.84 eV along b and none under 8 eV (a zero at 0.13 eV is too damped) along c.", "Up to 8 eV, the mean ε₂ of the transitions between bands has local peaks of 4.8 at 1.0 eV, 0.71 at 1.9 eV, 1.1 at 3.9 eV and 1.0 at 5.0 eV. For light polarised along a, the ε₂ of the transitions between bands is already over 1 at 0.3 eV, the lowest energy that is looked at, so no onset is given. But it falls under 1 higher up. Counting only energies below 5 eV, it stays there longest from 1.36 eV, and that stretch ends at 3.73 eV. It stays under 1 from the plasmon up to 3.73 eV, which is a clear window of 1.93 eV.", "At 633 nm, depending on the polarisation, it reflects 4% along a, 5% along b and 7% along c, a contrast of 3 points.", "Between 0.5 and 5 eV, a small sphere of it in water absorbs with its most prominent peak at 1.43 eV, where its cross-section for each volume is 86 μm² per μm³ and ε is −3.4 + 0.60i for the polarisation that absorbs most. The sphere's plasmon needs ε₁ near −3.5 and a small ε₂.", "From 1.18 eV to 1.73 eV the crystal is hyperbolic: ε₁ is negative for one polarisation and positive for another, and in both larger in size than ε₂. The loss matters least at 1.52 eV, where ε is −2.2 + 0.33i along a, 0.90 + 1.0i along b and 2.9 + 0.14i along c. Its lower end is set by the negative ε₁, and just beyond it ε is −8.4 + 8.7i along a. Its upper end is set by the negative ε₁, and just beyond it ε is −0.28 + 0.30i along a. The next widest such range is from 0.30 to 0.76 eV.", "The remaining notes are on the crystal's structure and ground state.", "The ground state's Fermi level lies about 0.6 eV below a gap of about 4.8 eV, with 2 holes between them for every 28 atoms.", "By the formula's charges, its Bi has a partly filled s shell, so in the real crystal those ions may split into two valences and open a gap. In our tests BaBiO₃, SrBiO₃ and BiO₂ were metals with one Bi site, but had gaps in lower forms with two."]}, "run_times": {"this_property": ["r²SCAN single point with independent-particle optics (28 atoms, 192 k-points, 48-point k-mesh for the optics, 275 bands, k·p interpolation between the k-points): 36 s on 16 vCPUs (AMD EPYC)."]}}